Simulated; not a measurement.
{"series": "Guests making the same hops into vacancies of amorphous Ta₅₀N₃₂O₁₈: hop 2, between sites of Ta", "what_changes": "the guest", "about": "These values are gathered from the members' own records, and the series may have further members that aren't given here. A pair of members is compared in the methods that have both. The methods disagree on it if two put it in opposite orders, each by more than any stated margin, and it's otherwise too close to tell if one is within that margin. Signs are counted likewise. A percentage is null where the mean size is within the margin. Agreement between methods doesn't show that they're right.", "quantities": [{"quantity": "the energy of putting the guest on that site, against both elements, in eV", "methods_and_checks": ["Plane-wave PAW DFT, on paths that a learned potential proposed, in cells of 100 to 120 atoms that learned potentials quenched. The other methods are single points on them, and PBEsol's and RPBE's are scaled to their own volumes. This sort of host hasn't been checked. In metallic glasses, changes between guests in the main method's mean activation over the host's own atom missed those in measured activation energies of diffusion by 105% of their size. Sites differ, and one guest's barriers in one host scatter by a median 60% of their mean."], "members": [{"member": "Li", "r²SCAN": -0.37, "PBEsol": -0.22, "RPBE": -0.41}, {"member": "Be", "r²SCAN": 0.37, "PBEsol": 0.57, "RPBE": 0.3}, {"member": "B", "r²SCAN": 1.13, "PBEsol": 1.38, "RPBE": 1.06}, {"member": "Na", "r²SCAN": 1.12, "PBEsol": 1.29, "RPBE": 1.22}, {"member": "Mg", "r²SCAN": 0.25, "PBEsol": 0.36, "RPBE": 0.24}, {"member": "Al", "r²SCAN": 0.02, "PBEsol": 0.22, "RPBE": 0.0}, {"member": "Si", "r²SCAN": 0.71, "PBEsol": 0.69, "RPBE": 0.46}, {"member": "P", "r²SCAN": -0.32, "PBEsol": -0.06, "RPBE": -0.38}, {"member": "K", "r²SCAN": 2.66, "PBEsol": 2.81, "RPBE": 2.95}, {"member": "Ti", "r²SCAN": -1.04, "PBEsol": -0.97, "RPBE": -0.95}, {"member": "V", "r²SCAN": -0.4, "PBEsol": -0.31, "RPBE": -0.41}, {"member": "Cr"}, {"member": "Mn"}, {"member": "Fe"}, {"member": "Co"}, {"member": "Ni"}, {"member": "Cu", "r²SCAN": 0.4, "PBEsol": 0.59, "RPBE": 0.3}, {"member": "Zn", "r²SCAN": 0.41, "PBEsol": 0.64, "RPBE": 0.37}, {"member": "Ga", "r²SCAN": 0.54, "PBEsol": 0.68, "RPBE": 0.47}, {"member": "Ge", "r²SCAN": 0.87, "PBEsol": 0.86, "RPBE": 0.64}, {"member": "Y", "r²SCAN": 0.28, "PBEsol": 0.08, "RPBE": 0.16}, {"member": "Zr", "r²SCAN": -0.4, "PBEsol": -0.49, "RPBE": -0.4}, {"member": "Nb", "r²SCAN": -0.18, "PBEsol": -0.19}, {"member": "Mo", "r²SCAN": 0.43, "PBEsol": 0.37, "RPBE": 0.33}, {"member": "Ru", "r²SCAN": 0.49, "PBEsol": 0.55, "RPBE": 0.45}, {"member": "Rh", "r²SCAN": -0.31, "RPBE": -0.37}, {"member": "Pd", "r²SCAN": -0.19, "PBEsol": -0.15, "RPBE": -0.29}, {"member": "Ag", "r²SCAN": 1.15, "PBEsol": 1.14, "RPBE": 1.01}, {"member": "In", "r²SCAN": 1.58, "PBEsol": 1.7, "RPBE": 1.58}, {"member": "Sn", "r²SCAN": 1.82, "PBEsol": 1.82, "RPBE": 1.59}, {"member": "Sb", "r²SCAN": 1.69, "PBEsol": 1.68, "RPBE": 1.47}, {"member": "La", "r²SCAN": 1.27, "PBEsol": 1.08, "RPBE": 1.13}, {"member": "Hf", "r²SCAN": -0.41, "PBEsol": -0.43, "RPBE": -0.33}, {"member": "Re", "r²SCAN": 1.02, "PBEsol": 1.0, "RPBE": 0.93}, {"member": "Ir", "r²SCAN": 0.8, "PBEsol": 0.87, "RPBE": 0.77}, {"member": "Pt", "r²SCAN": -0.35, "PBEsol": -0.19, "RPBE": -0.42}, {"member": "Au", "r²SCAN": 0.69, "PBEsol": 0.74, "RPBE": 0.55}, {"member": "Bi", "r²SCAN": 2.74, "PBEsol": 2.65, "RPBE": 2.51}]}, {"quantity": "the guest's binding to the vacancy, positive where they attract, in eV", "methods_and_checks": ["Plane-wave PAW DFT, on paths that a learned potential proposed, in cells of 100 to 120 atoms that learned potentials quenched. The other methods are single points on them, and PBEsol's and RPBE's are scaled to their own volumes. This sort of host hasn't been checked. In metallic glasses, changes between guests in the main method's mean activation over the host's own atom missed those in measured activation energies of diffusion by 105% of their size. Sites differ, and one guest's barriers in one host scatter by a median 60% of their mean."], "members": [{"member": "Li", "r²SCAN": -0.55, "PBEsol": -0.54, "RPBE": -0.55}, {"member": "Be", "note": "The guest's places with and without the vacancy are 1.2 Å apart, so the difference between two sites might count as binding."}, {"member": "B", "note": "The guest's places with and without the vacancy are 2.0 Å apart, so the difference between two sites would count as binding."}, {"member": "Na", "r²SCAN": -0.58, "PBEsol": -0.54, "RPBE": -0.66}, {"member": "Mg", "r²SCAN": -0.11, "PBEsol": -0.12, "RPBE": -0.29}, {"member": "Al", "r²SCAN": 0.22, "PBEsol": 0.19, "RPBE": 0.02}, {"member": "Si", "note": "Its record lists a doubt.", "r²SCAN": 0.1, "PBEsol": 0.05, "RPBE": -0.28}, {"member": "P", "note": "Its record lists a doubt.", "r²SCAN": -1.07, "PBEsol": -0.83, "RPBE": -1.01}, {"member": "K", "note": "The pair falls from its start with hardly any barrier, so that is no resting place."}, {"member": "Ti", "r²SCAN": -0.11, "PBEsol": -0.14, "RPBE": -0.3}, {"member": "V", "r²SCAN": -0.33, "PBEsol": -0.29, "RPBE": -0.34}, {"member": "Cr"}, {"member": "Mn"}, {"member": "Fe"}, {"member": "Co"}, {"member": "Ni"}, {"member": "Cu", "r²SCAN": -0.65, "PBEsol": -0.53, "RPBE": -0.65}, {"member": "Zn", "r²SCAN": -0.5, "PBEsol": -0.43}, {"member": "Ga", "r²SCAN": -0.27, "PBEsol": -0.25, "RPBE": -0.46}, {"member": "Ge", "note": "Its record lists a doubt.", "r²SCAN": -0.72, "PBEsol": -0.64, "RPBE": -0.96}, {"member": "Y", "r²SCAN": 0.1, "PBEsol": -0.02, "RPBE": -0.06}, {"member": "Zr", "r²SCAN": 0.03, "PBEsol": 0.09, "RPBE": -0.05}, {"member": "Nb", "r²SCAN": -0.13, "PBEsol": -0.11, "RPBE": -0.13}, {"member": "Mo", "r²SCAN": -0.19, "PBEsol": -0.15, "RPBE": -0.23}, {"member": "Ru", "r²SCAN": -0.01, "PBEsol": -0.07, "RPBE": 0.04}, {"member": "Rh", "r²SCAN": -0.39, "PBEsol": -0.35, "RPBE": -0.38}, {"member": "Pd", "PBEsol": -0.55, "RPBE": -0.59}, {"member": "Ag", "r²SCAN": -0.62, "PBEsol": -0.5, "RPBE": -0.73}, {"member": "In", "r²SCAN": -0.12, "PBEsol": -0.08, "RPBE": -0.33}, {"member": "Sn", "r²SCAN": -0.15, "PBEsol": -0.19, "RPBE": -0.42}, {"member": "Sb", "note": "Its record lists a doubt.", "r²SCAN": -0.33, "PBEsol": -0.32, "RPBE": -0.57}, {"member": "La", "note": "Its record lists a doubt.", "r²SCAN": 1.27, "PBEsol": 1.41, "RPBE": 1.06}, {"member": "Hf", "r²SCAN": 0.13, "PBEsol": 0.09, "RPBE": -0.09}, {"member": "Re", "r²SCAN": 0.02, "PBEsol": 0.04, "RPBE": 0.1}, {"member": "Ir", "r²SCAN": 0.51, "PBEsol": 0.44, "RPBE": 0.53}, {"member": "Pt", "r²SCAN": -0.55, "PBEsol": -0.46, "RPBE": -0.55}, {"member": "Au", "r²SCAN": -0.63, "PBEsol": -0.52, "RPBE": -0.63}, {"member": "Bi", "note": "Its record lists a doubt.", "r²SCAN": 0.02, "PBEsol": -0.04, "RPBE": -0.22}]}, {"quantity": "the hop's barrier, in eV", "methods_and_checks": ["Plane-wave PAW DFT, on paths that a learned potential proposed, in cells of 100 to 120 atoms that learned potentials quenched. The other methods are single points on them, and PBEsol's and RPBE's are scaled to their own volumes. This sort of host hasn't been checked. In metallic glasses, changes between guests in the main method's mean activation over the host's own atom missed those in measured activation energies of diffusion by 105% of their size. Sites differ, and one guest's barriers in one host scatter by a median 60% of their mean."], "members": [{"member": "Li", "r²SCAN": 0.23, "PBEsol": 0.27, "RPBE": 0.34}, {"member": "Be", "note": "From both sites the guest relaxed to within 1 Å of one place, so it makes no hop between them."}, {"member": "B", "note": "Its record lists a doubt.", "r²SCAN": 0.52, "PBEsol": 0.45, "RPBE": 0.51}, {"member": "Na", "r²SCAN": 0.31, "PBEsol": 0.36, "RPBE": 0.27}, {"member": "Mg", "r²SCAN": 0.64, "PBEsol": 0.68, "RPBE": 0.58}, {"member": "Al", "r²SCAN": 1.0, "PBEsol": 0.95, "RPBE": 1.03}, {"member": "Si", "note": "Its record lists a doubt.", "r²SCAN": 1.29, "PBEsol": 1.3, "RPBE": 1.18}, {"member": "P", "note": "Its record lists a doubt.", "r²SCAN": 1.18, "PBEsol": 1.2, "RPBE": 1.11}, {"member": "K", "note": "The guest hardly rests at its start, as its path rises by under 0.05 eV, on the band or in the single points."}, {"member": "Ti", "r²SCAN": 1.29, "PBEsol": 1.3, "RPBE": 1.15}, {"member": "V", "r²SCAN": 1.33, "PBEsol": 1.69, "RPBE": 1.55}, {"member": "Cr"}, {"member": "Mn"}, {"member": "Fe"}, {"member": "Co"}, {"member": "Ni"}, {"member": "Cu", "r²SCAN": 0.6, "RPBE": 0.73}, {"member": "Zn", "r²SCAN": 0.67, "PBEsol": 0.67, "RPBE": 0.72}, {"member": "Ga", "r²SCAN": 0.94, "PBEsol": 0.94, "RPBE": 0.95}, {"member": "Ge", "note": "Its record lists a doubt.", "r²SCAN": 1.16, "PBEsol": 1.08, "RPBE": 1.04}, {"member": "Y", "r²SCAN": 0.13, "PBEsol": 0.27, "RPBE": 0.22}, {"member": "Zr", "r²SCAN": 0.77, "PBEsol": 1.04, "RPBE": 0.84}, {"member": "Nb", "r²SCAN": 1.57, "PBEsol": 1.73, "RPBE": 1.61}, {"member": "Mo", "r²SCAN": 1.98, "PBEsol": 2.19, "RPBE": 1.96}, {"member": "Ru", "r²SCAN": 2.2, "PBEsol": 2.26, "RPBE": 2.24}, {"member": "Rh", "r²SCAN": 1.92, "PBEsol": 2.04, "RPBE": 1.96}, {"member": "Pd", "r²SCAN": 1.5, "PBEsol": 1.64, "RPBE": 1.52}, {"member": "Ag", "r²SCAN": 0.96, "PBEsol": 1.15, "RPBE": 0.91}, {"member": "In", "r²SCAN": 0.97, "PBEsol": 1.04, "RPBE": 0.92}, {"member": "Sn", "r²SCAN": 0.91, "PBEsol": 0.94, "RPBE": 0.87}, {"member": "Sb", "note": "Its record lists a doubt.", "r²SCAN": 1.07, "PBEsol": 0.91, "RPBE": 0.97}, {"member": "La", "note": "Its record lists a doubt.", "r²SCAN": 0.76, "PBEsol": 1.27, "RPBE": 0.78}, {"member": "Hf", "r²SCAN": 1.04, "PBEsol": 1.14, "RPBE": 0.9}, {"member": "Ta", "r²SCAN": 1.73, "PBEsol": 1.81, "RPBE": 1.76}, {"member": "Re", "r²SCAN": 2.31, "PBEsol": 2.5, "RPBE": 2.37}, {"member": "Ir", "r²SCAN": 2.27, "PBEsol": 2.38, "RPBE": 2.31}, {"member": "Pt", "PBEsol": 1.94, "RPBE": 1.82}, {"member": "Au", "PBEsol": 1.43, "RPBE": 1.32}, {"member": "Bi", "note": "Its record lists a doubt.", "r²SCAN": 0.84, "PBEsol": 0.73, "RPBE": 0.79}]}, {"quantity": "the energy of forming the vacancy beside the guest and making the hop, over that for the host's own atom, in eV", "methods_and_checks": ["Plane-wave PAW DFT, on paths that a learned potential proposed, in cells of 100 to 120 atoms that learned potentials quenched. The other methods are single points on them, and PBEsol's and RPBE's are scaled to their own volumes. This sort of host hasn't been checked. In metallic glasses, changes between guests in the main method's mean activation over the host's own atom missed those in measured activation energies of diffusion by 105% of their size. Sites differ, and one guest's barriers in one host scatter by a median 60% of their mean."], "members": [{"member": "Li", "r²SCAN": -0.94, "PBEsol": -1.01, "RPBE": -0.86}, {"member": "Be", "note": "From both sites the guest relaxed to within 1 Å of one place, so it makes no hop between them."}, {"member": "B", "note": "The guest's places with and without the vacancy are 2.0 Å apart, so the difference between two sites would count as binding."}, {"member": "Na", "r²SCAN": -0.84, "PBEsol": -0.91, "RPBE": -0.82}, {"member": "Mg", "r²SCAN": -0.97, "PBEsol": -1.02, "RPBE": -0.89}, {"member": "Al", "r²SCAN": -0.95, "PBEsol": -1.06, "RPBE": -0.75}, {"member": "Si", "note": "Its record lists a doubt.", "r²SCAN": -0.54, "PBEsol": -0.56, "RPBE": -0.29}, {"member": "P", "note": "Its record lists a doubt.", "r²SCAN": 0.52, "PBEsol": 0.22, "RPBE": 0.37}, {"member": "K", "note": "The guest hardly rests at its start, as its path rises by under 0.05 eV, on the band or in the single points."}, {"member": "Ti", "r²SCAN": -0.32, "PBEsol": -0.37, "RPBE": -0.3}, {"member": "V", "r²SCAN": -0.06, "PBEsol": 0.16, "RPBE": 0.13}, {"member": "Cr"}, {"member": "Mn"}, {"member": "Fe"}, {"member": "Co"}, {"member": "Ni"}, {"member": "Cu", "r²SCAN": -0.48, "PBEsol": -0.67, "RPBE": -0.38}, {"member": "Zn", "r²SCAN": -0.55, "PBEsol": -0.72, "RPBE": -0.42}, {"member": "Ga", "r²SCAN": -0.51, "PBEsol": -0.62, "RPBE": -0.35}, {"member": "Ge", "note": "Its record lists a doubt.", "r²SCAN": 0.15, "PBEsol": -0.09, "RPBE": 0.24}, {"member": "Y", "r²SCAN": -1.7, "PBEsol": -1.52, "RPBE": -1.48}, {"member": "Zr", "r²SCAN": -0.99, "PBEsol": -0.86, "RPBE": -0.86}, {"member": "Nb", "r²SCAN": -0.03, "PBEsol": 0.02, "RPBE": -0.02}, {"member": "Mo", "r²SCAN": 0.44, "PBEsol": 0.53, "RPBE": 0.43}, {"member": "Ru", "r²SCAN": 0.49, "PBEsol": 0.52, "RPBE": 0.45}, {"member": "Rh", "r²SCAN": 0.59, "PBEsol": 0.58, "RPBE": 0.58}, {"member": "Pd", "r²SCAN": 0.39, "PBEsol": 0.37, "RPBE": 0.35}, {"member": "Ag", "r²SCAN": -0.15, "PBEsol": -0.16, "RPBE": -0.12}, {"member": "In", "r²SCAN": -0.64, "PBEsol": -0.69, "RPBE": -0.51}, {"member": "Sn", "r²SCAN": -0.66, "PBEsol": -0.68, "RPBE": -0.46}, {"member": "Sb", "note": "Its record lists a doubt.", "r²SCAN": -0.33, "PBEsol": -0.58, "RPBE": -0.21}, {"member": "La", "note": "Its record lists a doubt.", "r²SCAN": -2.24, "PBEsol": -1.95, "RPBE": -2.04}, {"member": "Hf", "r²SCAN": -0.82, "PBEsol": -0.77, "RPBE": -0.77}, {"member": "Re", "r²SCAN": 0.57, "PBEsol": 0.65, "RPBE": 0.52}, {"member": "Ir", "r²SCAN": 0.04, "PBEsol": 0.13, "RPBE": 0.02}, {"member": "Pt", "PBEsol": 0.59}, {"member": "Au", "PBEsol": 0.13, "RPBE": 0.19}, {"member": "Bi", "note": "Its record lists a doubt.", "r²SCAN": -0.9, "PBEsol": -1.04, "RPBE": -0.75}]}]}